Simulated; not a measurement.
{"formula": "SrAg2SiSe2S2", "space_group": "C2", "property": "orbital make-up of the electronic states", "method": {"name": "r²SCAN, with Löwdin's projections of the states", "program": "our DFT code", "known_error": "In our tests on 61 crystals, our DFT code and VASP agreed within 0.05 eV on a centre and 1 point on a share nine times in ten, but another choice of orbitals often changes a share by 10 to 60% of itself, and typically moves a centre by 0.1 eV, or by 0.3 for an early metal's d and 0.7 for a metal's p."}, "notes": ["Our DFT code projects the states on free atoms' orbitals, made orthogonal by Löwdin's method, and our own script averages over energy, so counts and shares are approximate.", "A shell's centre is the mean energy of the middle 80% of its filled states, over all its element's atoms, and its marks are the means around their 10% and 90% points. Its count includes its share of the bonds, so a formally empty shell has one too.", "Energies are from the valence-band top, and states are counted down to −12 eV, or −17 for Si 3p, Se 4p and S 3p. A shell may have gaps between its marks, so its centre is a mean and needn't be a level. Weight in a distant band can pull a mark far out, and the centre too.", "The shares of the highest filled and the lowest empty state are means over any states that are degenerate with them. Those within 0.3 eV can differ, since a flatter band nearby can outweigh that state.", "The empty d shell of Sr is projected on for the shares, and not for the counts.", "The d shell of Sr is wide enough to take in part of the neighbours' states, so its weight in the filled states can be too high.", "These states are calculated without spin–orbit coupling, which would split Se 4p.", "The remaining notes are on the crystal's structure and ground state.", "r²SCAN puts Cu's and Ag's filled d levels too high, so such a compound's gap is typically 0.6 to 1.1 eV too narrow, and can close."], "caution": "Some of these results are doubtful; see the notes after them.", "structure": {"cell": {"a": 10.327, "b": 7.018, "c": 6.907, "beta": 131.11}, "sites": [["Ag", "4c", 0.1957, 0, 0.2095], ["Sr", "2a", 0, 0.4991, 0], ["Si", "2b", 0, 0.0152, 0.5], ["Se", "4c", 0.1589, 0.8165, 0.8476], ["S", "4c", 0.1607, 0.188, 0.4808]], "relaxed_in": "r²SCAN", "starting_structure": "a calculated one from the Open Quantum Materials Database"}, "values": {"filled_shells": {"Ag 4d": {"electrons_per_atom": 9.8, "centre_eV": -4.44, "lower_mark_eV": -5.6, "upper_mark_eV": -2.9}, "Si 3p": {"electrons_per_atom": 2.2, "centre_eV": null, "lower_mark_eV": null, "upper_mark_eV": -3.6}, "Se 4p": {"electrons_per_atom": 4.8, "centre_eV": -3.71, "lower_mark_eV": -6.4, "upper_mark_eV": -1.7}, "S 3p": {"electrons_per_atom": 4.9, "centre_eV": -4.13, "lower_mark_eV": -6.7, "upper_mark_eV": -2.0}}, "shares_within_0.3_eV_of_the_valence_band_top_percent": {"Se 4p": 42, "S 3p": 28, "Ag 4d": 25, "Si 3p": 1, "the rest": 4}, "shares_within_0.3_eV_of_the_conduction_band_bottom_percent": {"Se 4p": 7, "S 3p": 6, "Ag 4d": 5, "Sr 4d": 3, "the rest": 79}, "shares_of_the_highest_filled_state_percent": {"Se 4p": 43, "S 3p": 30, "Ag 4d": 25, "the rest": 2}, "shares_of_the_lowest_empty_state_percent": {"Ag 4d": 5, "Se 4p": 5, "S 3p": 4, "Sr 4d": 2, "the rest": 84}}, "ground_state": {"method": "r²SCAN", "program": "our DFT code", "energy_above_hull_meV_per_atom": 22, "magnetic_order": "none"}, "notes_on_the_results": {"notes": ["Part of Si 3p lies far down, among the s bands, which pull its lower mark down to −14.1 eV, and can pull its centre too, which comes out at −7.93 eV, so neither is given as a value.", "The rest of the states lies in shells that aren't named, such as most elements' outer s, or in no orbital, as between the atoms. At the conduction-band bottom it is so large that the named shells are a poor description. Most metals' empty p shells aren't projected on, so their neighbours' counts and shares take in part of that weight."]}, "run_times": {"this_property": ["Our DFT code, r²SCAN single point with density of states, 2 runs (8 atoms, 6×6×6 k-mesh, 11×11×11 k-mesh for the density of states): 36 to 39 s each on 16 vCPUs (AMD EPYC).", "Of these, the runs added for the analysis of the shells (methods run: r²SCAN) used 9.6 vCPU-minutes.", "Of these, the runs added for the analysis of the band edges (methods run: r²SCAN) used 10 vCPU-minutes.", "A calculation may also rest on runs that weren't added for it."]}}